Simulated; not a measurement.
{"formula": "NbS2", "space_group": "Cmcm", "property": "Bader charges", "method": {"name": "r²SCAN+rVV10, with Bader's analysis of the density", "program": "our DFT code", "known_error": "In our tests on over 100 crystals, our DFT code's and VASP's mean charges of an element differed by 0.01 e in the median, and by about 0.3 e at most, in perchlorates, where our DFT code's match a calculation with all the electrons."}, "notes": ["A Bader charge is not an oxidation state: in a salt it's usually smaller, and in an alloy it also counts how the atoms share the space.", "Our own script averages the atoms' charges, and gives any maximum of the density on a bond between two like atoms of a non-metal or metalloid to those atoms.", "The remaining notes are on the crystal's structure and ground state.", "A crystal with this formula and space group has been made, but this one began from another, predicted structure, and needn't have the same arrangement of atoms.", "The crystal's structure is within 0.1 Å of space group P6_3/mmc.", "r²SCAN+rVV10 can choose the wrong magnetic order, or give one to a crystal that really has none."], "caution": "The crystal's structure or ground state is in some doubt; see the notes after the results.", "structure": {"cell": {"a": 3.337, "b": 5.793, "c": 12.149}, "sites": [["Nb", "4c", 0, 0.0026, 0.25], ["S", "8f", 0, 0.3341, 0.1217]], "relaxed_in": "r²SCAN+rVV10", "starting_structure": "a calculated one from the Alexandria database"}, "values": {"mean_charges_e": {"Nb": 1.73, "S": -0.87}, "mean_basin_volumes_Å3": {"Nb": 12.6, "S": 23.1}}, "ground_state": {"method": "r²SCAN+rVV10", "program": "our DFT code", "energy_above_hull_meV_per_atom": 0, "magnetic_order": "antiferromagnetic", "kind_of_order_is_decided_in_this_method": false}, "notes_on_the_results": {"notes": ["The remaining notes are on the crystal's structure and ground state.", "The crystal's relaxation began in space group P6_3/mmc with 6 atoms in the primitive cell, and didn't keep that symmetry.", "The magnetic order is undecided, since the lowest states are too close to rank with confidence. DFT often gives a metal weak moments that the real one lacks, so this one's may not be real.", "Calculated moments can open a gap as narrow as this crystal's in one that is really a metal, as r²SCAN's do in TaSe₂, though a real gap may also be wider."]}, "run_times": {"this_property": ["Our DFT code, r²SCAN+rVV10 single point with Bader charges (24 atoms, 256 k-points, spin-polarised): 74 s on 16 vCPUs (AMD EPYC)."]}}